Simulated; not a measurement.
{"formula": "CsLaGeSe4", "space_group": "P2_1", "property": "refractive index and optical absorption", "method": {"name": "r²SCAN+rVV10 by independent particles, moved to HSE06's gap, without excitons, local fields, phonons or spin–orbit coupling", "program": "dft", "known_error": "In our tests on 54 crystals with direct gaps over 1.2 eV, it missed the refractive index measured below the gap by 3% on average, while Abbe numbers were about a quarter too high, and absorption near the edge was often only half the measured."}, "notes": ["r²SCAN+rVV10 misplaces the f levels of La, so the transitions from or to them are unreliable.", "The onsets share the error of HSE06's gap. In our tests on 150 semiconductors to which it gave 1 to 4 eV, HSE06 missed the measured gap by 0.3 eV on average, and was up to about 1 eV too narrow in ionic ones.", "Coordinates of k are in the reciprocal axes of the conventional cell.", "The remaining notes are on the crystal's structure and ground state.", "The gap in r²SCAN+rVV10 is typically 20 to 30% too narrow, by our tests."], "caution": "Some of these results are doubtful; see the notes after them.", "values": {"refractive_index_at_long_wavelengths": 2.35, "electronic_permittivity": 5.51, "refractive_index_at_589_nm": 2.51, "refractive_index_at_589_nm_by_polarisation": {"nearly perpendicular to the ab plane": 2.41, "along b": 2.55, "at 10° from a": 2.56}, "birefringence_at_long_wavelengths": 0.104, "birefringence_at_589_nm": 0.15, "abbe_number": null, "onset_of_direct_absorption_at_1_per_μm_eV": 2.82, "onset_above_band_gap_eV": 0.25, "onset_of_direct_absorption_at_10_per_μm_eV": 3.44, "direct_absorption_at_589_nm_per_μm": 0, "efficiency_of_an_ideal_solar_cell_0.5_μm_thick_by_direct_absorption_percent": 6.4}, "structure": {"cell": {"a": 6.832, "b": 7.13, "c": 9.756, "beta": 109.78}, "sites": [["Cs", "2a", 0.2409, 0, 0.4368], ["La", "2a", 0.2668, 0.982, 0.9499], ["Ge", "2a", 0.2972, 0.5133, 0.177], ["Se", "2a", 0.0845, 0.5603, 0.9327], ["Se", "2a", 0.1038, 0.509, 0.3329], ["Se", "2a", 0.4567, 0.2586, 0.7806], ["Se", "2a", 0.5025, 0.2406, 0.207]], "relaxed_in": "r²SCAN+rVV10", "starting_structure": "a calculated one from the Open Quantum Materials Database"}, "ground_state": {"method": "r²SCAN+rVV10", "program": "dft", "energy_above_hull_meV_per_atom": 0, "magnetic_order": "none"}, "notes_on_the_results": {"notes": ["Every transition is moved up by 0.54 eV, which makes the least direct gap 2.71 eV, as in HSE06. The band gap in HSE06 is 2.57 eV, and without phonons nothing is absorbed between the two.", "The transition across r²SCAN+rVV10's least direct gap, at the zone-boundary point k = (0, 0, 0.5), is weak: its Kane energy 2|p|²/m is 0.04 eV, as a mean over polarisations. The first transition at that point whose mean Kane energy is 1 eV or more lies 0.42 eV higher.", "Some polarisation reaches 1 per μm at 2.79 eV, and at 3.10 eV all of them do, a spread of 0.31 eV. The first polarisation lies along b and the last nearly perpendicular to the ab plane, 90° apart.", "Up to 10 eV, the mean ε₂, smoothed by 0.1 eV, has a peak of 10 at 6.4 eV.", "The mean index rises by 0.1568 from 656 to 486 nm, for an Abbe number of 9.6, which doesn't count, since the crystal absorbs at or near those wavelengths.", "Sunlight (AM1.5G) offers 5.4 mA/cm² above the band gap of 2.57 eV, of which a film 500 nm thick on a mirror, with no reflection at its front, absorbs 3.1 by direct transitions. With only the radiative loss of a perfect absorber with that gap, a film's efficiency would be 6.4%.", "Spin–orbit coupling, which is left out, narrows the band gap by 0.07 eV, and may move the onsets by as much."]}, "run_times": {"this_property": ["HSE06 single point with band energies (14 atoms, 24 k-points, bands at 3 k-points): 50 s on 16 vCPUs (Intel Xeon).", "r²SCAN+rVV10 single point with independent-particle optics (14 atoms, 36 k-points, 200 bands, k·p interpolation between the k-points): 4.0 min on 4 vCPUs (Intel Xeon).", "r²SCAN+rVV10 single point with independent-particle optics (14 atoms, 36 k-points, 1 k-point for the optics, 52 empty bands): 2.2 min on 4 vCPUs (Intel Xeon).", "Together these used 38 vCPU-minutes."]}}